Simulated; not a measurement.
{"formula": "K2Zn2Be2Si3O11", "space_group": "Imma", "property": "relaxed structure and formation energy", "method": {"name": "r²SCAN", "program": "dft", "known_error": "On oxides and halides in our tests, it missed measured formation enthalpies by 0.07 eV per atom and volumes by 1% on average. Its competing phases and elements may have used any of our builds. Put on one zero, their energies agreed within 0.13 meV per atom in nine of ten, but about one magnetic run in fifty ended in another state."}, "notes": ["A learned potential took the relaxation's first steps, and DFT finished it. No distortion of lower symmetry was looked for, except any that an order of spins or orbitals brings, so the crystal may be unstable against one.", "The hull is built from a list of measured and predicted phases of these elements, in the same method. Most of those were relaxed by a learned potential and then loosely by DFT, which in a few left the potential's cell as it was.", "A label such as K1 counts that element's sites, in the structure's order.", "Our list of phases has no other structure of this formula, so none was compared.", "The gap in r²SCAN is typically 20 to 30% too narrow, by our tests."], "structure": {"cell": {"a": 6.754, "b": 9.63, "c": 14.974}, "sites": [["K", "4e", 0, 0.25, 0.0507], ["K", "4e", 0, 0.25, 0.6377], ["Zn", "8g", 0.25, 0.0995, 0.25], ["Be", "8f", 0.3255, 0, 0], ["Si", "4e", 0, 0.25, 0.4022], ["Si", "8h", 0, 0.0901, 0.8657], ["O", "4e", 0, 0.25, 0.8259], ["O", "8h", 0, 0.0092, 0.2243], ["O", "8h", 0, 0.1115, 0.464], ["O", "8i", 0.1974, 0.25, 0.3391], ["O", "16j", 0.1995, 0.0652, 0.9209]], "relaxed_in": "r²SCAN", "before_relaxation": {"source": "a measured one from the Crystallography Open Database", "space_group": "Imma", "cell": {"a": 6.763, "b": 9.647, "c": 14.93}, "sites": [["K", "4e", 0, 0.25, 0.052], ["K", "4e", 0, 0.25, 0.6387], ["Zn", "8g", 0.25, 0.0989, 0.25], ["Be", "8f", 0.3264, 0, 0], ["Si", "4e", 0, 0.25, 0.4024], ["Si", "8h", 0, 0.0902, 0.8659], ["O", "4e", 0, 0.25, 0.8264], ["O", "8h", 0, 0.0074, 0.2247], ["O", "8h", 0, 0.1119, 0.4645], ["O", "8i", 0.1962, 0.25, 0.3392], ["O", "16j", 0.1977, 0.0638, 0.9205]]}}, "values": {"formation_energy_eV_per_atom": -2.65, "energy_above_hull_meV_per_atom": 0, "cohesive_energy_eV_per_atom": 5.52, "band_gap_eV": 4.34, "gap_is_direct": true, "least_direct_gap_eV": 4.34, "density_g_per_cm3": 3.32, "volume_Å3_per_atom": 12.17, "magnetic_order": "none", "dimensions_of_bonding": 3, "is_polar": false, "nearest_neighbours_Å": {"Be–O": 1.59, "Si–O": 1.6, "Zn–O": 1.94, "K–O": 2.63}, "neighbours": {"K1": "6 O (2 at 2.63 and 4 at 2.96 Å, the nearest two 102° apart) [5 more O at 3.35 to 3.37 Å]", "K2": "11 O at 2.82 to 3.42 Å and 4 Be at 3.38 Å [2 more O at 3.80 Å]", "Zn": "4 O (2 at 1.94 and 2 at 2.00 Å) [ZnO₄, with angles of 87, 108, 110 and 127°]", "Be": "4 O (2 at 1.59 and 2 at 1.68 Å) [BeO₄ tetrahedron, angles 91 to 115°]", "Si1 and Si2": "4 O at 1.60 to 1.65 Å [SiO₄ tetrahedron, angles 104 to 115°]", "O1": "2 Si at 1.65 Å (138° apart) and 4 K (1 at 2.82, 1 at 3.37 and 2 at 3.42 Å)", "O2": "1 Si at 1.65 Å, 2 Zn at 1.94 Å and 1 K at 3.24 Å", "O3": "1 Si at 1.62 Å, 2 Be at 1.68 Å and 1 K at 2.92 Å", "O4": "1 Si at 1.63 Å, 2 Zn at 2.00 Å and 1 K at 2.63 Å", "O5": "1 Be at 1.59 Å, 1 Si at 1.60 Å and 2 K at 2.84 and 2.96 Å"}, "shortest_distances_of_other_pairs_Å": {"Be–Be": 2.36, "Zn–Zn": 2.9, "Zn–Si": 3.03, "Be–Si": 3.05, "Si–Si": 3.08, "K–Si": 3.17, "K–Be": 3.35, "K–Zn": 3.72, "Zn–Be": 3.9}, "lowest_mixture_of_other_formulas": [{"formula": "K2Be2Si3O9", "space_group": "P2_1/c", "share_of_atoms": 0.8, "formation_energy_eV_per_atom": -2.899, "structure_is_from": "the Materials Project"}, {"formula": "ZnO", "space_group": "P6_3mc", "share_of_atoms": 0.2, "formation_energy_eV_per_atom": -1.636, "structure_is_from": "the Materials Project"}], "energy_above_that_mixture_meV_per_atom": -3}, "measured": ["Measured at an unlisted temperature: a = 6.763 Å, b = 9.647 Å and c = 14.930 Å (Doklady Akademii Nauk SSSR 249, 103, 1979; COD 1529586). The relaxed volume is the same. In the measured cell, the relaxed fractional coordinates put every atom within 0.02 Å of its measured place.", "Measured: volume 12.18 Å³/atom (diffraction)."], "notes_on_the_results": {"notes": ["Through its 4 O, Zn shares an edge with 1 Zn, and corners with 2 Zn (Zn–O–Zn 121°) and 4 Si. Through its 4 O, Be shares an edge with 1 Be, and corners with 4 Si. Through its 4 O, Si1 shares corners with 4 Zn and 4 Be. Through its 4 O, Si2 shares corners with 2 Zn, 2 Be and 1 Si (Si–O–Si 138°). That count leaves out K.", "The formation energy is relative to bcc K, hcp Zn, hcp Be, diamond Si and O₂ molecules.", "The relaxed crystal is itself among the listed phases, one from the Materials Project, and the Materials Project or the COD lists a sample in its space group.", "No moments survive from a start with parallel spins.", "The band gap is direct, at Γ."]}, "run_times": {"relaxation_and_ground_state": ["The learned potential PET-MAD, first guess at the structure, which DFT may not use (40 atoms): 13 s on 4 vCPUs (Intel Xeon).", "r²SCAN single point, 2 runs (40 atoms): 11 s (24 k-points, spin-polarised) and 13 s (96 k-points) on 16 vCPUs (AMD EPYC).", "r²SCAN relaxation (40 atoms, 24 k-points, 6 steps): 10 s on 16 vCPUs (AMD EPYC).", "r²SCAN single point with band energies, 2 runs (40 atoms, 24 k-points): 10 s (bands at 9 k-points) and 17 s (bands at 30 k-points) on 16 vCPUs (AMD EPYC).", "Together these used 17 vCPU-minutes."]}}